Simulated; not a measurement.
{"capacitor": "A film of wurtzite AlN (0001), 10 cation planes thick, at the polar bulk's lattice, between Mo(110) electrodes", "model": "It's a periodic stack at 0 K, which starts as one domain with abrupt, coherent interfaces, though the search may move their outermost anions. One slab of the electrode joins the film's top to the next image's bottom, which shorts the capacitor. The cell's area is 41.6 Å², each plane has 5 of the film's cations, and the electrodes are strained onto it. Unless a change is named, the film starts stoichiometric, in whole bilayers. Polarisation is counted from the flat, layered form's, so it points to the metal-polar face.", "method": "Plane-wave PAW DFT in VASP 6.6.1 at 520 eV, with 4 irreducible k-points, Gaussian smearing of 0.15 eV and no spin. For each face the learned potential PET-MAD proposed structures, from a basin-hopping search of the registry and the outermost atoms' places, at one orientation of the electrode. The whole stack's atoms and its third cell vector were then relaxed in r²SCAN+rVV10, with PET-MAD proposing the steps. Every other method is a single point on that structure. A barrier is the distance from the Fermi level to the film's band edge, extrapolated to its outermost cations along the straight line of the electrostatic potential at its middle's atoms, whose slope is the field. In a polar (001) fluorite that line is fitted with a tail from each face, which falls to 31% a plane, so its field is the one that the middle would have without the faces' distortions. r²SCAN+rVV10's edges are those of a crystal that repeats the film's middle, on a Γ-centred mesh and without spin–orbit coupling. Each other method's edges are those, moved by its difference from r²SCAN+rVV10 in the bulk. r²SCAN+rVV10, PBEsol, LDA and RPBE, whose gaps are too small, are each self-consistent in the whole stack, as is TASK, whose gap is wider. The values with HSE06's edges keep r²SCAN+rVV10's potential and Fermi level in the stack. The polarisation is the Berry phase of the crystal that repeats the middle, and the displacement field adds the electrons' response to the film's field, by PBEsol's optical permittivity. A layer's offset is null where it lacks a fifth or more of the bulk's anions. A contact is a pair within 1.2 times the sum of its covalent radii, and isn't a bond where anions lie between two metals.", "known_errors": "These ideal interfaces miss our marks against measured ones, which are rough, oxidised and full of defects. Our 52 barriers with HSE06's edges are a mean of 0.6 eV (28%) off, counting three that we couldn't calculate as wholly wrong, and their changes between electrodes 0.47 eV (94%), with 71% of signs right. In GaN the Fermi level always came out too near the valence band, by up to 1.2 eV. In our own tests, HSE06 in the whole stack differed from its edges alone by a mean of 0.15 eV, and by up to 0.7 (25%). An electrode twice as thick moved two stacks' barriers by up to 0.07 eV (3%), and Quantum ESPRESSO matched VASP's PBEsol barriers to a mean of 0.01 eV (under 1%). The barriers' changes on switching also miss our mark. Eight are a mean of 0.7 eV (130%) from measured ones, which is worse than guessing no change. SrRuO₃'s screening length on BaTiO₃ is 2.1 and 3.4 times two measured ones. An electrode twice as thick moved two stacks' changes by 0.05 eV (14 and 10%). Faces of nearly the same energy can have very different barriers, and the search can miss a lower one. Between HfO₂, Hf₀.₅Zr₀.₅O₂ and ZrO₂ on one electrode, beyond the usual shift between those films, 30% of the barriers differed by over 0.25 eV (14% of their mean), and the worst by 2.5 eV, which can reverse the change on switching. So such a difference may come from the face that was found, and not from the film or electrode.", "numerical_checks": "The relaxation took 7 DFT points, and left a largest force of 0.023 eV/Å. A single point with spin ended with no moment over 0.05 µB. A finer k-mesh moves PBEsol's barriers by up to 0.064 eV (1.5% of its gap), and the voltage across the film from 0.603 to 0.553 V (by 8%).", "the_film's_bulk": {"lattice": "stress-free", "atoms_in_its_cell": 4, "that_cell's_r²SCAN+rVV10_edges_A": [3.101, 3.101, 4.968], "angles_deg": [90.0, 90.0, 120.0], "gaps_eV": {"r²SCAN+rVV10": 4.93, "PBEsol": 4.22, "LDA": 4.32, "RPBE": 4.34, "TASK": 6.01, "HSE06": 5.67}, "the_polar_phase's_r²SCAN+rVV10_polarisation_across_the_film_uC_per_cm2": 135.2, "its_PBEsol_optical_permittivity": 4.7}, "the_electrodes": {"crystal": "bcc Mo", "face": "Mo(110)", "r²SCAN+rVV10_bulk_a_b_c_A": [3.14, 3.14, 3.14], "principal_strains_to_fit_the_film_percent": [0.8, -1.3], "atomic_planes": 5, "atoms_in_its_first_plane": {"Mo": 6}}, "on_switching": {"about": "The downward state is the upward one inverted. Each polarity has its own lowest interfaces, so these include any change in their bonding or registry, which a real electrode may not follow. The effective screening length is ε₀ times the barrier's change over the displacement field's, and is negative where that bonding outweighs the imperfect screening.", "either_electrode": {"electron_barrier_with_the_polarisation_pointing_away_less_towards_it_eV": {"r²SCAN+rVV10": -0.65, "PBEsol": -0.6, "LDA": -0.59, "RPBE": -0.62, "TASK": -0.69, "the_methods_agree_in_sign": "yes", "PBEsol_on_a_finer_k-mesh": -0.55}, "r²SCAN+rVV10_effective_screening_length_A": -0.021}}, "polarised_upwards": {"outcome": "It stays polar, with 101% of the bulk's polarisation across its middle.", "between_the_outermost_cation_planes_A": 22.42, "barriers_at_the_bottom_and_top_eV": {"HSE06's edges on r²SCAN+rVV10's line-up": {"for_electrons": [2.37, 3.02], "for_holes": [3.31, 2.67]}, "r²SCAN+rVV10": {"for_electrons": [2.28, 2.92], "for_holes": [2.67, 2.02]}, "PBEsol": {"for_electrons": [1.85, 2.45], "for_holes": [2.38, 1.78]}, "LDA": {"for_electrons": [1.95, 2.54], "for_holes": [2.38, 1.8]}, "RPBE": {"for_electrons": [1.92, 2.54], "for_holes": [2.43, 1.81]}, "TASK": {"for_electrons": [3.02, 3.71], "for_holes": [3.0, 2.31]}, "PBEsol_on_a_finer_k-mesh": {"for_electrons": [1.91, 2.47], "for_holes": [2.32, 1.77]}}, "upward_field_in_the_film_MV_per_cm": {"r²SCAN+rVV10": 2.9, "PBEsol": 2.7, "LDA": 2.6, "RPBE": 2.8, "TASK": 3.1}, "r²SCAN+rVV10_in_the_middle": {"upward_polarisation_of_its_structure_at_no_field_uC_per_cm2": 136.5, "upward_displacement_field_uC_per_cm2": 137.7, "strain_across_the_film_percent": 0.1}, "r²SCAN+rVV10_cation_planes_from_the_bottom": {"height_A": [0.0, 2.48, 4.97, 7.46, 9.95, 12.43, 14.92, 17.41, 19.89, 22.42], "cations'_offset_above_their_layer's_anions_A": [0.6, 0.59, 0.6, 0.6, 0.59, 0.6, 0.6, 0.59, 0.6, 0.63], "that_offset_in_the_bulk_A": [0.59, 0.59, 0.59, 0.59, 0.59, 0.59, 0.59, 0.59, 0.59, 0.59], "states_at_the_Fermi_level_per_eV_and_cation": [0.0086, 0.00066, 6.7e-05, 6.9e-06, 1.5e-06, 5e-06, 5.4e-05, 0.00049, 0.0041, 0.024], "cations'_mean_Bader_charge_e": [2.38, 2.4, 2.4, 2.4, 2.4, 2.4, 2.4, 2.4, 2.39, 2.16]}, "r²SCAN+rVV10_interfaces": {"bottom": {"outermost_cations_to_the_electrode's_first_plane_A": 2.62, "that_plane's_buckling_A": 0.03, "outermost_non-metals'_heights_beyond_those_cations_A": {"N": [0.48, 0.5, 0.63, 0.67, 0.73]}, "contacts_from_the_film_to_the_electrode": [{"pair": "N–Mo", "per_nm2": 21.6, "shortest_and_mean_A": [2.16, 2.39]}, {"pair": "Al–Mo", "per_nm2": 21.6, "shortest_and_mean_A": [2.72, 2.97]}], "Bader_charge_of_the_electrode's_nearer_half_e_per_nm2": 4.24, "outermost_non-metals'_mean_Bader_charges_e": {"N": -2.17}, "search": "Of 192 structures relaxed on PET-MAD, no other was distinct and low enough to try in DFT."}, "top": {"outermost_cations_to_the_electrode's_first_plane_A": 2.59, "that_plane's_buckling_A": 0.13, "outermost_non-metals'_heights_beyond_those_cations_A": {"N": [-0.67, -0.63, -0.63, -0.62, -0.61]}, "contacts_from_the_film_to_the_electrode": [{"pair": "Al–Mo", "per_nm2": 21.6, "shortest_and_mean_A": [2.75, 2.95]}], "Bader_charge_of_the_electrode's_nearer_half_e_per_nm2": -4.03, "outermost_non-metals'_mean_Bader_charges_e": {"N": -2.39}, "search": "Of 192 structures relaxed on PET-MAD, no other was distinct and low enough to try in DFT."}}, "r²SCAN+rVV10_structure": {"formula": "N50Al50Mo30", "cell_A": [[0.0, 5.371, 0.0], [-7.752, 2.685, 0.0], [3.563, -2.185, 36.424]], "only_these_atoms_are_printed": "those from 0.7 Å inside the outermost cations' planes to 3.7 Å outside", "atoms_x_y_z_A": "Mo -2.41 2.39 -2.63; Mo -2.33 4.98 -2.63; Mo -4.91 6.68 -2.63; Mo -5.04 4.06 -2.62; Mo -7.53 6.01 -2.62; Mo -7.57 3.35 -2.60; N -1.42 0.86 -0.73; N -2.94 3.61 -0.67; N -6.10 3.60 -0.63; N -4.54 6.29 -0.50; N -7.61 6.25 -0.48; Al -4.52 2.72 -0.03; Al -1.41 2.68 -0.02; Al -2.99 5.39 0.00; Al -6.08 5.38 0.02; Al -7.62 2.66 0.03; N -2.98 5.37 21.75; N -4.51 2.71 21.79; N -7.61 2.69 21.79; N -6.10 5.40 21.80; N -1.42 2.67 21.81; Al -4.54 6.28 22.40; Al -1.44 0.86 22.41; Al -6.06 3.62 22.42; Al -2.95 3.60 22.43; Al -7.65 6.29 22.46; Mo -6.50 5.49 24.95; Mo -1.40 1.97 24.98; Mo -1.47 4.65 25.01; Mo -4.01 3.72 25.02; Mo -6.58 2.81 25.03; Mo -3.95 6.41 25.08"}}, "run_times": ["r²SCAN+rVV10 relaxation of the film's bulk crystal in VASP (4 atoms): 126 s on 32 vCPUs (AMD EPYC).", "r²SCAN+rVV10, PBEsol, LDA, RPBE, TASK band edges of the film's bulk crystal in VASP (4 atoms): 22 s on 32 vCPUs (AMD EPYC).", "HSE06 band edges of the film's bulk crystal in VASP (4 atoms): 49 s on 32 vCPUs (AMD EPYC).", "r²SCAN+rVV10 Berry phases and PBEsol optical permittivity of the film's bulk crystal in VASP (4 atoms): 206 s on 32 vCPUs (Intel Xeon).", "r²SCAN+rVV10 relaxation of an electrode's bulk crystal in VASP (2 atoms): 164 s on 16 vCPUs (AMD EPYC).", "search for an interface's structure with the learned potential PET-MAD, 2 runs (70 atoms): 196 to 304 s each on 32 vCPUs (AMD EPYC, Intel Xeon).", "first relaxation of a capacitor with the learned potential PET-MAD (130 atoms): 15 s on 8 vCPUs (Intel Xeon).", "r²SCAN+rVV10 relaxation of a capacitor in VASP, with steps from PET-MAD, 2 runs (130 atoms): 684 to 4,063 s each on 32 vCPUs (AMD EPYC).", "r²SCAN+rVV10 single point of a capacitor in VASP, with Bader charges by critic2 (130 atoms): 459 s on 32 vCPUs (AMD EPYC).", "PBEsol, LDA, RPBE single points of a capacitor in VASP (130 atoms): 635 s on 32 vCPUs (AMD EPYC).", "PBEsol single point of a capacitor in VASP (130 atoms): 332 s on 32 vCPUs (AMD EPYC).", "r²SCAN+rVV10 single point of a capacitor with spin in VASP (130 atoms): 887 s on 32 vCPUs (AMD EPYC).", "TASK single point of a capacitor in VASP (130 atoms): 607 s on 32 vCPUs (AMD EPYC).", "r²SCAN+rVV10 band edges and Berry phase of a crystal that repeats the film's middle in VASP (4 atoms): 37 s on 32 vCPUs (AMD EPYC)."]}